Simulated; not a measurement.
{"formula": "VMnCoGa", "space_group": "P-43m", "property": "orbital make-up of the electronic states", "method": {"name": "r²SCAN, with Löwdin's projections of the states", "program": "our DFT code", "known_error": "In our tests on 61 crystals, our DFT code and VASP agreed within 0.05 eV on a centre and 1 point on a share nine times in ten, but another choice of orbitals often changes a share by 10 to 60% of itself, and typically moves a centre by 0.1 eV, or by 0.3 for an early metal's d and 0.7 for a metal's p."}, "notes": ["Our DFT code projects the states on free atoms' orbitals, made orthogonal by Löwdin's method, and our own script averages over energy, so counts and shares are approximate.", "A shell's centre is the mean energy of the middle 80% of its filled states, over all its element's atoms, and its marks are the means around their 10% and 90% points. Its count includes its share of the bonds, so a formally empty shell has one too.", "Energies are from the Fermi level, and states are counted down to −12 eV, or −17 for V 3d, Ga 4s and Ga 4p. A shell may have gaps between its marks, so its centre is a mean and needn't be a level. Weight in a distant band can pull a mark far out, and the centre too.", "Densities of states are of both spins, and are converged to about 5%, except beside narrow peaks and in dips. Those at the Fermi level are averaged over about 0.1 eV, so beside a steep edge they take in its tail.", "The rest of the states lies in shells that aren't named, such as most elements' outer s, or in no orbital, as between the atoms. Most metals' empty p shells aren't projected on, so their neighbours' counts and shares take in part of that weight.", "The remaining notes are on the crystal's structure and ground state.", "r²SCAN puts the magnetic metals Cr, Fe and Co too low in energy beside many of their compounds, so one that has been made can seem unstable, most of all where that element is among its competing phases.", "r²SCAN can give a metal moments that are too large, or that the real one lacks, and can choose the wrong order."], "structure": {"cell": {"a": 5.814}, "sites": [["V", "4e", 0.2514, 0.2514, 0.2514], ["Mn", "1a", 0, 0, 0], ["Mn", "3d", 0.5, 0, 0], ["Co", "1b", 0.5, 0.5, 0.5], ["Co", "3c", 0, 0.5, 0.5], ["Ga", "4e", 0.7429, 0.7429, 0.7429]], "relaxed_in": "r²SCAN", "starting_structure": "a calculated one from the Materials Project"}, "values": {"filled_shells": {"V 3d": {"electrons_per_atom": 3.9, "centre_eV": -1.98, "lower_mark_eV": -4.3, "upper_mark_eV": -0.5}, "Mn 3d": {"electrons_per_atom": 5.8, "centre_eV": -2.19, "lower_mark_eV": -3.9, "upper_mark_eV": -0.6}, "Co 3d": {"electrons_per_atom": 7.9, "centre_eV": -2.11, "lower_mark_eV": -3.8, "upper_mark_eV": -0.8}, "Ga 4s": {"electrons_per_atom": 1.2, "centre_eV": -7.68, "lower_mark_eV": -9.2, "upper_mark_eV": -3.8}, "Ga 4p": {"electrons_per_atom": 2.8, "centre_eV": -3.57, "lower_mark_eV": -5.8, "upper_mark_eV": -1.2}}, "states_at_the_fermi_level_per_eV_per_atom": 0.52, "mean_states_per_eV_per_atom_in_ranges_from_the_fermi_level": {"−1.5 to 0 eV": 1.1, "−0.3 to 0 eV": 0.74, "0 to 0.3 eV": 0.34, "0 to 1.5 eV": 0.59}, "shares_at_the_fermi_level_percent": {"V 3d": 35, "Mn 3d": 32, "Co 3d": 22, "Ga 4p": 5, "the rest": 6}, "states_at_the_fermi_level_per_eV_per_atom_of_its_element": {"V 3d": 0.74, "Mn 3d": 0.66, "Co 3d": 0.45, "Ga 4s": 0.007, "Ga 4p": 0.1}}, "ground_state": {"method": "r²SCAN", "program": "our DFT code", "energy_above_hull_meV_per_atom": 53, "magnetic_order": "ferrimagnetic"}, "notes_on_the_results": {"notes": ["Within 1.5 eV of the Fermi level the density of states, per eV and atom and averaged over about 0.1 eV, is highest (1.78) at the lower end of that range. Within 1.5 eV of the Fermi level it is lowest (0.25) at +0.30 eV."]}, "run_times": {"this_property": ["Our DFT code, r²SCAN single point with density of states (16 atoms, 6×6×6 k-mesh, 12×12×12 k-mesh for the density of states, spin-polarised): 81 s on 16 vCPUs (AMD EPYC)."]}}